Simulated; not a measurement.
{"formula": "SnO2", "crystal": "SnO2", "space_group": "P4_2/mnm", "property": "how much a point defect lowers the lattice thermal conductivity", "of": {"defect": "Ti on Sn's site", "site": "2a (0, 0, 0)", "charge": 0, "unpaired_electrons": 0, "guest's_distance_from_that_site_in_r²SCAN_Å": 0.0, "masses_amu": {"Ti": 47.9, "Sn": 118.7}, "1e20_per_cm3_as_percent_of_the_atoms": 0.12}, "series": ["Defects on Sn's site in SnO2, at a charge of 0, as scatterers of heat", "Ti on Sn's site in SnO2, at each charge, as a scatterer of heat", "Ti on Sn's site in different crystals, at a charge of 0, as a scatterer of heat"], "method": {"programs": "VASP 6.6.1 for the forces, phono3py 4.13 for three-phonon scattering and the Boltzmann equation, FourPhonon 1.3 for four-phonon scattering, and our own scripts for the sum over the three lowest branches, isotope scattering (by Tamura's formula), relaxations, force constants and T-matrix", "steps": ["The defect's spin and starting structure were taken from a separate search of ours in VASP, among several structures. By that search's energies in r²SCAN, set against HSE06's band edges, this is its stable charge for Fermi levels from 0.35 to 2.85 eV above the valence-band top, in a gap of 2.85 eV.", "It was relaxed in r²SCAN in supercells of 72 and 192 sites, and from r²SCAN's structure in HSE06 and in PBEsol in 72, each at that method's own lattice constants. Its distances and stretching constants are given for the large supercell in r²SCAN, and for the small one in the other two.", "In each of those, force constants were calculated for the guest and its first neighbours, and for any far-moved or spin-bearing atoms and their neighbours, by moves of ±0.02 Å, with symmetry used for equivalent atoms. In r²SCAN's small supercell that was done for the nearest 9 atoms, out to about the second neighbours, and every method takes the outer ones' part from there. HSE06 and PBEsol take the change from the small supercell to the large one from r²SCAN. Further out, to about 9 Å, the change in the force constants comes from the defect's strain and the pure crystal's third-order constants.", "Each phonon's rate of scattering is the T-matrix's, which holds to all orders for one defect in an endless crystal (after Mingo and others, 2010). It's averaged over the defect's orientations, multiplied by the concentration, and added to the phonon's other rates. A rate that is given for a frequency is a weighted mean over the phonons within about 12% of it, each scaled to it as the fourth power (or within about 20% and as the square, for the pure crystal's). So near a sharp resonance it can be far from the rate at that very frequency. Mass and bonds interfere, so their separate parts don't add up to the whole. A resonance here is a frequency at which one scattering channel's phase shift rises through an odd multiple of π/2, where that channel scatters as strongly as it can. It may be sharp or very broad, and is counted only if the shift goes on by at least 0.1π before it falls back. The shifts are found with the crystal's spectrum smoothed over about 0.2% of its highest frequency, so a resonance that needs a sharper feature of that spectrum, such as a flat band's edge, isn't counted. In 200 tests on coarser grids of frequencies and wavevectors, 96% gave the same result within 3%. In the others the lowest resonance moved by up to 60%, or was found on only one grid.", "The pure crystal was relaxed in each method, at 0 K and with no thermal expansion. HSE06's was relaxed in r²SCAN with the hybrid's change in the forces and stress added, as found in a supercell of 72 atoms.", "Its harmonic force constants come from moving each atom by ±0.02 Å, in r²SCAN in a supercell of 192 atoms. HSE06's and PBEsol's are those, plus the method's own difference from r²SCAN in 72 atoms. Each supercell has one k-point, away from Γ, and a cutoff of 420 eV. The dipoles' long-range part has VASP's Born charges in PBEsol, and the electronic permittivity in r²SCAN from our DFT code. It's multiplied by 1.06 in HSE06 and 0.89 in PBEsol, as fitted to their distant force constants.", "Its third- and fourth-order constants were fitted to the forces in small, randomly shaken supercells, in r²SCAN and in PBEsol. HSE06 has no fit of its own. It takes r²SCAN's, with the third order multiplied by 1.00, the ratio of the two methods' cubic forces in one shaken supercell.", "The conductivity is the lattice's alone, with three-phonon, four-phonon and natural isotope scattering, and is a mean over directions unless one is named. Relaxation times were summed over a mesh of 7,225 wavevectors, except in the three lowest branches, which our own script summed over 6,000 distinct ones that crowd towards Γ. There the three- and four-phonon rates are interpolated, with the three-phonon ones near Γ calculated on meshes two and four times as fine. For longer waves than were calculated, both are taken to fall as the square of the frequency. What the full solution of the Boltzmann equation adds to the relaxation times' result was taken from a mesh of 1,053 wavevectors, and the tunnelling between branches was added."], "known_error": "This method missed our pass mark against measurements at 300 K. For 11 impurities that give few free carriers, r²SCAN's added thermal resistivity is typically off by a factor of 1.6, either way, where the mark was 1.5. The worst three are off by 2.5 to 3, and the conductivity itself typically by 22%. Of 21 pairs of their samples that differ clearly, 15 are in the right order. A twelfth impurity gave no result. No oxide is in that check. The change in the force constants is cut off beyond the nearest atoms, in every method alike. Against r²SCAN's own forces for a frozen sound wave, on ten dopants, that put the bonds' part of the scattering off by about 10% in the middle of the acoustic band, and by a typical factor of 1.5 (2.7 at worst) at the lowest frequencies tested, either way. Against published calculations of 12 defects, r²SCAN's added resistivity is within 40% for nine. For three shallow dopants it's about two to four times smaller than theirs, which we haven't explained."}, "results": {"r²SCAN": {"mean_conductivity_at_300_K_W_per_m_K": {"pure": 47.4, "1e17 per cm³": 47.4, "1e18 per cm³": 47.3, "1e19 per cm³": 46.8, "1e20 per cm³": 42.6, "1e21 per cm³": 27.1}, "defects_per_cm3_that_lower_it_by": {"a tenth": 9.9e+19, "half": "over 1e21"}, "with_1e20_defects_per_cm3": {"fall_at_300_K_percent": 10, "added_thermal_resistivity_at_300_K_m_K_per_kW": 2.4, "conductivity_at_300_K_with_part_of_the_scattering_W_per_m_K": {"the change of mass alone": 42.3, "the change of the bonds alone": 42.7}, "other_conductivities_W_per_m_K": {"across c, at 300 K": {"pure": 41.5, "with_defects": 37.8}, "along c, at 300 K": {"pure": 59.2, "with_defects": 52.4}, "at 200 K": {"pure": 80.8, "with_defects": 68.3}, "at 400 K": {"pure": 33.2, "with_defects": 30.8}, "at 600 K": {"pure": 20.8, "with_defects": 19.8}, "with boundaries that limit free paths to 20 nm, at 300 K": {"pure": 12.1, "with_defects": 11.3}, "with boundaries that limit free paths to 100 nm, at 300 K": {"pure": 23.9, "with_defects": 21.4}, "with boundaries that limit free paths to 1000 nm, at 300 K": {"pure": 37.8, "with_defects": 33.5}}, "below_which_half_of_the_heat_is_carried_by_relaxation_times_at_300_K": {"frequency_THz": {"pure": 3.1}, "free_path_nm": {"pure": 80}}, "mean_scattering_rates_of_phonons_at_300_K_per_ns": {"1.5 THz": {"by_the_defects": 0.34, "by_their_mass_alone": 0.27, "by_their_bonds_alone": 0.081, "in_the_pure_crystal": 15}, "2 THz": {"by_the_defects": 1.0, "by_their_mass_alone": 0.89, "by_their_bonds_alone": 0.36, "in_the_pure_crystal": 26}, "3 THz": {"by_the_defects": 7.2, "by_their_mass_alone": 5.4, "by_their_bonds_alone": 33, "in_the_pure_crystal": 52}, "4 THz": {"by_the_defects": 14, "by_their_mass_alone": 24, "by_their_bonds_alone": 31, "in_the_pure_crystal": 90}, "6 THz": {"by_the_defects": 41, "by_their_mass_alone": 48, "by_their_bonds_alone": 14, "in_the_pure_crystal": 170}, "8 THz": {"by_the_defects": 81, "by_their_mass_alone": 39, "by_their_bonds_alone": 59, "in_the_pure_crystal": 230}}}, "lowest_resonance": {"frequency_THz": 7.6}, "the_guest's_neighbours": [{"to": "4 O", "distance_Å": 1.99, "stretching_constant_eV_per_Å2": 3.5}, {"to": "2 O", "distance_Å": 2.0, "stretching_constant_eV_per_Å2": 2.3}], "Sn's_neighbours_in_the_pure_crystal": [{"to": "6 O", "distance_Å": 2.07, "stretching_constant_eV_per_Å2": 7.8}], "principal_stiffnesses_against_moving_that_atom_alone_eV_per_Å2": {"Ti": [14.5, 16.1, 23.1], "Sn in the pure crystal": [20.3, 25.1, 33.6]}}, "HSE06": {"mean_conductivity_at_300_K_W_per_m_K": {"pure": 47.9, "1e17 per cm³": 47.9, "1e18 per cm³": 47.9, "1e19 per cm³": 47.4, "1e20 per cm³": 43.2, "1e21 per cm³": 27.5}, "defects_per_cm3_that_lower_it_by": {"a tenth": 1e+20, "half": "over 1e21"}, "with_1e20_defects_per_cm3": {"fall_at_300_K_percent": 9.9, "added_thermal_resistivity_at_300_K_m_K_per_kW": 2.3, "conductivity_at_300_K_with_part_of_the_scattering_W_per_m_K": {"the change of mass alone": 42.9, "the change of the bonds alone": 42.7}, "other_conductivities_W_per_m_K": {"across c, at 300 K": {"pure": 41.7, "with_defects": 38.0}, "along c, at 300 K": {"pure": 60.4, "with_defects": 53.5}, "at 200 K": {"pure": 82.1, "with_defects": 69.4}, "at 400 K": {"pure": 33.6, "with_defects": 31.2}, "at 600 K": {"pure": 21.0, "with_defects": 20.1}, "with boundaries that limit free paths to 20 nm, at 300 K": {"pure": 12.4, "with_defects": 11.5}, "with boundaries that limit free paths to 100 nm, at 300 K": {"pure": 24.1, "with_defects": 21.7}, "with boundaries that limit free paths to 1000 nm, at 300 K": {"pure": 38.1, "with_defects": 33.9}}, "below_which_half_of_the_heat_is_carried_by_relaxation_times_at_300_K": {"frequency_THz": {"pure": 3.1}, "free_path_nm": {"pure": 83}}, "mean_scattering_rates_of_phonons_at_300_K_per_ns": {"1.5 THz": {"by_the_defects": 0.33, "by_their_mass_alone": 0.26, "by_their_bonds_alone": 0.074, "in_the_pure_crystal": 14}, "2 THz": {"by_the_defects": 1.0, "by_their_mass_alone": 0.87, "by_their_bonds_alone": 0.4, "in_the_pure_crystal": 25}, "3 THz": {"by_the_defects": 7.7, "by_their_mass_alone": 5.2, "by_their_bonds_alone": 41, "in_the_pure_crystal": 51}, "4 THz": {"by_the_defects": 14, "by_their_mass_alone": 23, "by_their_bonds_alone": 36, "in_the_pure_crystal": 90}, "6 THz": {"by_the_defects": 39, "by_their_mass_alone": 48, "by_their_bonds_alone": 16, "in_the_pure_crystal": 170}, "8 THz": {"by_the_defects": 71, "by_their_mass_alone": 33, "by_their_bonds_alone": 53, "in_the_pure_crystal": 220}}}, "lowest_resonance": {"frequency_THz": 7.9}, "the_guest's_neighbours": [{"to": "4 O"}, {"to": "2 O", "distance_Å": 2.0, "stretching_constant_eV_per_Å2": 1.4}], "Sn's_neighbours_in_the_pure_crystal": [{"to": "6 O", "distance_Å": 2.06, "stretching_constant_eV_per_Å2": 7.6}], "principal_stiffnesses_against_moving_that_atom_alone_eV_per_Å2": {"Ti": [14.3, 15.4, 22.8], "Sn in the pure crystal": [20.4, 24.5, 33.9]}}, "PBEsol": {"mean_conductivity_at_300_K_W_per_m_K": {"pure": 38.6, "1e17 per cm³": 38.6, "1e18 per cm³": 38.6, "1e19 per cm³": 38.1, "1e20 per cm³": 34.7, "1e21 per cm³": 22.1}, "defects_per_cm3_that_lower_it_by": {"a tenth": 9.8e+19, "half": "over 1e21"}, "with_1e20_defects_per_cm3": {"fall_at_300_K_percent": 10, "added_thermal_resistivity_at_300_K_m_K_per_kW": 2.9, "conductivity_at_300_K_with_part_of_the_scattering_W_per_m_K": {"the change of mass alone": 34.7, "the change of the bonds alone": 34.5}, "other_conductivities_W_per_m_K": {"across c, at 300 K": {"pure": 33.7, "with_defects": 30.6}, "along c, at 300 K": {"pure": 48.3, "with_defects": 42.7}, "at 200 K": {"pure": 65.4, "with_defects": 55.1}, "at 400 K": {"pure": 27.1, "with_defects": 25.1}, "at 600 K": {"pure": 16.9, "with_defects": 16.1}, "with boundaries that limit free paths to 20 nm, at 300 K": {"pure": 10.9, "with_defects": 10.1}, "with boundaries that limit free paths to 100 nm, at 300 K": {"pure": 20.7, "with_defects": 18.5}, "with boundaries that limit free paths to 1000 nm, at 300 K": {"pure": 31.4, "with_defects": 27.8}}, "below_which_half_of_the_heat_is_carried_by_relaxation_times_at_300_K": {"frequency_THz": {"pure": 3.0}, "free_path_nm": {"pure": 68}}, "mean_scattering_rates_of_phonons_at_300_K_per_ns": {"1.5 THz": {"by_the_defects": 0.41, "by_their_mass_alone": 0.32, "by_their_bonds_alone": 0.11, "in_the_pure_crystal": 19}, "2 THz": {"by_the_defects": 1.3, "by_their_mass_alone": 1.1, "by_their_bonds_alone": 0.71, "in_the_pure_crystal": 33}, "3 THz": {"by_the_defects": 15, "by_their_mass_alone": 7.9, "by_their_bonds_alone": 36, "in_the_pure_crystal": 65}, "4 THz": {"by_the_defects": 13, "by_their_mass_alone": 30, "by_their_bonds_alone": 27, "in_the_pure_crystal": 110}, "6 THz": {"by_the_defects": 38, "by_their_mass_alone": 36, "by_their_bonds_alone": 18, "in_the_pure_crystal": 170}, "8 THz": {"by_the_defects": 100, "by_their_mass_alone": 62, "by_their_bonds_alone": 68, "in_the_pure_crystal": 310}}}, "lowest_resonance": {"frequency_THz": 6.6}, "the_guest's_neighbours": [{"to": "4 O", "stretching_constant_eV_per_Å2": 3.0}, {"to": "2 O", "distance_Å": 2.0, "stretching_constant_eV_per_Å2": 1.8}], "Sn's_neighbours_in_the_pure_crystal": [{"to": "6 O", "distance_Å": 2.07, "stretching_constant_eV_per_Å2": 7.3}], "principal_stiffnesses_against_moving_that_atom_alone_eV_per_Å2": {"Ti": [13.0, 14.4, 21.3], "Sn in the pure crystal": [18.6, 22.7, 31.2]}}}, "structure": {"host": {"cell_in_Å": {"r²SCAN": {"a": 4.765, "c": 3.207}, "HSE06": {"a": 4.756, "c": 3.194}, "PBEsol": {"a": 4.772, "c": 3.216}}, "sites_in_r²SCAN": [["Sn", "2a", 0.0, 0.0, 0.0], ["O", "4f", 0.3058, 0.3058, 0.0]], "starting_structure": "a measured one from the Crystallography Open Database"}, "the_guest's_place_in_r²SCAN_as_fractions_of_the_cell": [0.0, 0.0, 0.0], "nearby_atoms_in_r²SCAN_in_Å_from_the_guest_with_x_along_a_and_y_in_the_plane_of_a_and_b": [["Ti", 0.0, 0.0, 0.0], ["O", 0.9, -0.9, 1.52], ["O", -0.9, 0.9, 1.52], ["O", 0.9, -0.9, -1.52], ["O", -0.9, 0.9, -1.52], ["O", 1.42, 1.42, 0.0], ["O", -1.42, -1.42, 0.0], ["Sn", 0.0, 0.0, 3.17], ["Sn", 0.0, 0.0, -3.17]]}, "notes": {"on all the methods": ["These values are for this defect alone, spread at random, with no clusters or precipitates. The higher concentrations may be far more than the crystal can dissolve.", "Spin–orbit coupling is left out.", "In r²SCAN, the added resistivity at 1e20 per cm³ changes by 1.8% without the finest mesh of wavevectors, by relaxation times, and by 3.6% if the second neighbours' own force constants come from the strain alone.", "The pure crystal's own force constants and scattering rates were calculated once beforehand, in 563 core-hours, which the runs below leave out."]}, "run_times": ["r²SCAN relaxation in VASP (72 atoms): 712 s on 16 vCPUs (AMD EPYC).", "r²SCAN force constants in VASP (72 atoms): 1,749 s on 16 vCPUs (AMD EPYC).", "the change in the force constants, and the supercell's stability, 4 runs: 1 to 2 s each on 4 vCPUs (AMD EPYC, Intel Xeon).", "r²SCAN relaxation in VASP (192 atoms): 1,938 s on 32 vCPUs (AMD EPYC).", "r²SCAN force constants in VASP, 3 runs (192 atoms): 3,055 to 5,607 s each on 32 vCPUs (AMD EPYC, Intel Xeon).", "the T-matrix, and the Boltzmann equation in phono3py, 3 runs: 215 to 270 s each on 16 vCPUs (AMD EPYC, Intel Xeon).", "the scattering's phase shifts, for any resonances, 3 runs: 71 to 93 s each on 16 vCPUs (AMD EPYC, Intel Xeon).", "HSE06 relaxation in VASP (72 atoms): 697 s on 32 vCPUs (Intel Xeon).", "HSE06 force constants in VASP, 3 runs (72 atoms): 1,407 to 1,817 s each on 32 vCPUs (AMD EPYC).", "PBEsol relaxation in VASP (72 atoms): 222 s on 16 vCPUs (AMD EPYC).", "PBEsol force constants in VASP (72 atoms): 971 s on 16 vCPUs (AMD EPYC)."]}